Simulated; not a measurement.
{"formula": "Li2Pb3ZrSe6", "space_group": "C2/m", "property": "relaxed structure and formation energy", "method": {"name": "r²SCAN+rVV10", "program": "dft"}, "notes": ["A learned potential took the relaxation's first steps, and DFT finished it. No distortion of lower symmetry was looked for, except any that an order of spins or orbitals brings, so the crystal may be unstable against one.", "The values with spin–orbit coupling rest on a further run, with no atom moved. All the others leave it out. In our tests on four compounds of Pb, formation energies lay 0.12 eV per atom below measured enthalpies on average without the coupling, and 0.03 below with it.", "The hull is built from a list of measured and predicted phases of these elements, in the same method. Most of those were relaxed by a learned potential and then loosely by DFT, which in a few left the potential's cell as it was.", "In our tests the cohesive energies of 22 transition metals missed by 0.4 eV per atom on average, and a compound carries its elements' errors in proportion.", "Without spin–orbit coupling, which lowers free atoms of Tl, Pb, Bi and Po, the cohesive energy is too high.", "A label such as Pb1 counts that element's sites, in the structure's order.", "The formation energy is relative to bcc Li, fcc Pb, ω-Zr (lower in r²SCAN+rVV10 than its usual form) and trigonal Se.", "Our list of phases has no other structure of this formula, so none was compared.", "Without spin–orbit coupling, the gap in r²SCAN+rVV10 of a compound of Pb, Bi or Po can be far wider than the real one, as it is in PbTe and Bi₂Te₃.", "With spin–orbit coupling a gap in r²SCAN+rVV10 is usually too narrow, so it needn't be nearer the real one than the gap without."], "values": {"formation_energy_eV_per_atom": -1.059, "energy_above_hull_meV_per_atom": 45, "cohesive_energy_eV_per_atom": 3.95, "band_gap_eV": 1.02, "gap_is_direct": false, "least_direct_gap_eV": 1.13, "density_g_per_cm3": 6.68, "volume_Å3_per_atom": 24.88, "magnetic_order": "none", "formation_energy_with_spin_orbit_eV_per_atom": -1.004, "band_gap_with_spin_orbit_eV": 0.84, "least_direct_gap_with_spin_orbit_eV": 0.96, "dimensions_of_bonding": 3, "is_polar": false, "nearest_neighbours_Å": {"Zr–Se": 2.7, "Li–Se": 2.8, "Pb–Se": 2.97}, "neighbours": {"Li": "6 Se (2 at 2.80, 2 at 2.81 and 2 at 2.94 Å) [LiSe₆ octahedron, angles 82 to 97°]", "Pb1": "6 Se (4 at 3.02 and 2 at 3.08 Å) [PbSe₆ octahedron, angles 80 to 100°]", "Pb2": "6 Se (2 at 2.97, 2 at 3.03 and 2 at 3.16 Å) [PbSe₆ octahedron, angles 82 to 97°]", "Zr": "6 Se (4 at 2.70 and 2 at 2.74 Å) [ZrSe₆ octahedron]", "Se1": "1 Zr at 2.74 Å, 2 Li at 2.94 Å and 3 Pb (2 at 2.97 and 1 at 3.08 Å)", "Se2": "1 Zr at 2.70 Å, 2 Li at 2.80 and 2.81 Å and 3 Pb (1 at 3.02, 1 at 3.03 and 1 at 3.16 Å)"}, "lowest_mixture_of_other_formulas": [{"formula": "PbSe", "space_group": "Fm-3m", "share_of_atoms": 0.5, "formation_energy_eV_per_atom": -0.669, "structure_is_from": "the Materials Project"}, {"formula": "Li2ZrSe3", "space_group": "C2/m", "share_of_atoms": 0.5, "formation_energy_eV_per_atom": -1.54, "structure_is_by_analogy": true}], "energy_above_that_mixture_meV_per_atom": 45}, "structure": {"cell": {"a": 7.101, "b": 12.276, "c": 7.224, "beta": 108.5}, "sites": [["Li", "4g", 0, 0.1728, 0], ["Pb", "2c", 0, 0, 0.5], ["Pb", "4h", 0, 0.3338, 0.5], ["Zr", "2b", 0, 0.5, 0], ["Se", "4i", 0.2583, 0, 0.229], ["Se", "8j", 0.2334, 0.3416, 0.2151]], "relaxed_in": "r²SCAN+rVV10", "before_relaxation": {"source": "a calculated one from the Alexandria database", "space_group": "C2/m", "cell": {"a": 7.182, "b": 12.427, "c": 7.273, "beta": 108.59}, "sites": [["Li", "4g", 0, 0.1739, 0], ["Pb", "2c", 0, 0, 0.5], ["Pb", "4h", 0, 0.3345, 0.5], ["Zr", "2b", 0, 0.5, 0], ["Se", "4i", 0.2586, 0, 0.2279], ["Se", "8j", 0.2333, 0.3418, 0.2148]]}}, "notes_on_the_results": {"notes": ["Through its 6 Se, Li shares edges with 3 Li, 6 Pb and 3 Zr, and corners with 6 Pb. Through its 6 Se, each Pb shares edges with 4 Li, 6 Pb and 2 Zr, and corners with 4 Li and 2 Zr. Through its 6 Se, Zr shares edges with 6 Li and 6 Pb, and corners with 6 Pb.", "No moments survive from a start with parallel spins.", "The band gap is indirect, from the zone-boundary point k = (0, 0, 0.5) to the zone-boundary point k = (0, 1, 0.5). The least direct gap lies at the zone-boundary point k = (0, 0, 0.5). Here k is in the reciprocal axes of the conventional cell."], "on_the_method": {"known_error": "On compounds with a large volume per atom in our tests, it missed measured formation enthalpies by 0.06 eV per atom and volumes by 1.7% on average. Its competing phases and elements may have used any of our builds. Put on one zero, their energies agreed within 0.13 meV per atom in nine of ten, but about one magnetic run in fifty ended in another state."}}, "run_times": {"relaxation_and_ground_state": ["The learned potential PET-MAD, first guess at the structure, which DFT may not use (12 atoms): 13 s on 4 vCPUs (Intel Xeon).", "r²SCAN+rVV10 single point, 2 runs (12 atoms): 13 s (3×3×3 k-mesh) and 18 s (36 k-points, spin-polarised) on 4 vCPUs (Intel Xeon).", "r²SCAN+rVV10 single point (12 atoms, 135 k-points): 10 s on 16 vCPUs (Intel Xeon).", "r²SCAN+rVV10 relaxation (12 atoms, 36 k-points, 6 steps): 5 s on 16 vCPUs (AMD EPYC).", "r²SCAN+rVV10 single point with band energies (12 atoms, 32 k-points, bands at 80 k-points): 14 s on 16 vCPUs (Intel Xeon).", "r²SCAN+rVV10 single point with band energies (12 atoms, 32 k-points, bands at 27 k-points): 23 s on 4 vCPUs (Intel Xeon).", "r²SCAN+rVV10+SOC single point with band energies, 2 runs (12 atoms, 3×3×3 k-mesh): 12 s (bands at 10 k-points) and 19 s (with a search for the band edges over many further k-points) on 16 vCPUs (Intel Xeon).", "Together these used 20 vCPU-minutes."]}}